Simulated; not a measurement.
{"formula": "Mg6IrAg2", "space_group": "P-3m1", "property": "Bader charges", "method": {"name": "r²SCAN, with Bader's analysis of the density", "program": "our DFT code", "known_error": "In our tests on over 100 crystals, our DFT code's and VASP's mean charges of an element differed by 0.01 e in the median, and by about 0.3 e at most, in perchlorates, where our DFT code's match a calculation with all the electrons."}, "notes": ["Sites are numbered by element in the order of the structure's list, and are given only where an element's atoms differ by 0.05 e or more.", "A Bader charge is not an oxidation state: in a salt it's usually smaller, and in an alloy it also counts how the atoms share the space.", "Our own script averages the atoms' charges, and gives any maximum of the density on a bond between two like atoms of a non-metal or metalloid to those atoms.", "Electrons between the atoms, as in an electride, count as an atom's unless the density has a maximum there.", "The values leave out spin–orbit coupling."], "structure": {"cell": {"a": 4.667, "c": 8.725}, "sites": [["Mg", "2c", 0, 0, 0.3005], ["Mg", "2d", "1/3", "2/3", 0.085], ["Mg", "2d", "1/3", "2/3", 0.4431], ["Ir", "1a", 0, 0, 0], ["Ag", "2d", "1/3", "2/3", 0.7674]], "relaxed_in": "r²SCAN", "starting_structure": "a calculated one from the Alexandria database"}, "values": {"mean_charges_e": {"Mg": 1.37, "Ir": -2.84, "Ag": -2.69}, "charges_of_unlike_sites_e": {"Mg1": 1.45, "Mg2": 1.57, "Mg3": 1.09}, "mean_basin_volumes_Å3": {"Mg": 7.9, "Ir": 36.3, "Ag": 40.3}}, "ground_state": {"method": "r²SCAN", "program": "our DFT code", "energy_above_hull_meV_per_atom": 100, "magnetic_order": "none"}, "run_times": {"this_property": ["Our DFT code, r²SCAN single point with Bader charges (9 atoms, 648 k-points): 16 s on 4 vCPUs (AMD EPYC)."]}}